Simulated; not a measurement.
{"material": "amorphous Al₀.₇Sc₀.₃O₁.₂₉N₀.₁₄ on Ga₂AsP", "family": "amorphous insulators on silicon, germanium and other cubic channels", "design": {"channel": "Ga2AsP", "host": "Al", "guest": "Sc", "share": 0.3, "nitrogen": 0.1}, "what": "one periodic stack of amorphous Al₀.₇Sc₀.₃O₁.₂₉N₀.₁₄ and Ga₂AsP(001), with two interfaces", "formula": "Al42Ga48Sc18As20N10O87P20", "method": "A stack is periodic, with two abrupt interfaces on Ga₂AsP(001), and has no native oxide, interlayer, hydrogen or fixed charge. Both of the channel's faces end in Ga. The insulator has just enough extra anions to take the electrons of the faces' cut bonds. The channel is an unstrained, ordered cell of eight atoms, and not a random alloy. The insulator was melted and quenched between the faces by the learned potential PET-MAD, with every mass set to 25 u, under restraints that keep the channel whole, its back bonds free of anions, the anions apart and the film unpolarised. Then r²SCAN relaxed it for up to about eight steps at one k-point, with the channel's inner planes held, and lined up the two sides by the potentials at their atoms. The insulator's edges are medians over 6 cells of the glass alone, which PET-MAD quenched and r²SCAN relaxed. They are from PBE0 with 1/ε∞ of exact exchange, in one snapshot of PET-MAD's zero-point and 300 K vibrations. The channel's edges are HSE06's at r²SCAN's lattice, with the valence edge raised as spin–orbit coupling raises r²SCAN's. The code is our DFT code, but for the channel's lattice and spin–orbit shift and the glass's ε∞, which are VASP's.", "check_against_measurements": {"summary": "This method failed its check, against internal photoemission from one group on 12 channels and photoemission from seven groups on silicon. Between channels, a change in the insulator's conduction edge over the channel's valence edge was 0.68 eV off (root mean square), where 0.5 was allowed and predicting no change gives 0.70. A change of insulator was 0.69 eV off for electrons, against 0.64, and 0.87 for holes, against 0.92. Without silica, both were about twice as far off as predicting no change. Against internal photoemission, the conduction edges of insulators other than silica lay 0.5 eV too low on silicon, on average, and 0.5 eV too high on germanium. Barriers for holes were 0.7 eV too high on average, and Al₂O₃'s and HfO₂'s on silicon 0.9 to 2.3 eV too high. Nine of the alloy channels weren't compared, SiGe among them. The channel's gap, which the barrier for electrons subtracts, is unchecked, as are the density, the permittivity and the bonds.", "properties": {}}, "caveats": ["The potential feels no long-range field, and it sets where the ions near the interface end up, and so the interface's dipole. Melting eight pairs again in r²SCAN moved their mean barriers by up to 0.7 eV, and the standard errors leave that out.", "A stack has a gap if r²SCAN gives it over 0.3 eV at its one k-point. The others are averaged in, and the mean is unsound if they are the majority.", "By our own rule, a cell is partly crystallised if its cations' strongest Bragg peak is over half a perfect crystal's. Glassy ones have 0.15 to 0.4 of it, and some lie between.", "The hybrid's gaps of these glasses can miss those of real films by about 2 eV either way. Silica's is 9.9 eV against a measured 8.9 (Afanas'ev and Stesmans, 2000)."], "this_stack": {"electron_barrier_ev": 1.69, "hole_barrier_ev": 2.466, "r2scan_gap_at_one_k_point_ev": 1.962}, "mean_of_all_stacks": {"electron_barrier_ev": 1.739, "hole_barrier_ev": 2.416, "percent_with_a_gap": 100.0}, "partly_crystallised": false, "strongest_bragg_peak_of_the_cations": 0.221, "mean_atom_of_the_channel_faces": {"bonds_to_insulator_anions": 1.938, "bonds_to_insulator_cations": 0.312, "bonds_along_the_face": 0.0, "share_with_under_four_bonds": 0.125}, "largest_force_left_ev_angstrom": 0.662, "quench_ps": 13.8, "structure_from_learned_potential": {"lattice_angstrom": [[11.115, 0.0, 0.0], [0.0, 11.115, 0.0], [0.0, 0.0, 31.239]], "sites_fractional": [["Ga", 0.016, 0.9706, 0.451], ["Ga", 0.2536, 0.2873, 0.4405], ["Ga", 0.9383, 0.5171, 0.4666], ["Ga", 0.3054, 0.7841, 0.4338], ["Ga", 0.5036, 0.9968, 0.4443], ["Ga", 0.8007, 0.2754, 0.4346], ["Ga", 0.5131, 0.4483, 0.4538], ["Ga", 0.7473, 0.7809, 0.4451], ["P", 0.1144, 0.395, 0.4012], ["As", 0.3742, 0.133, 0.4029], ["P", 0.1342, 0.8673, 0.4003], ["As", 0.3985, 0.6099, 0.4053], ["P", 0.6356, 0.3647, 0.3996], ["As", 0.903, 0.1163, 0.4011], ["P", 0.6248, 0.885, 0.3962], ["As", 0.8703, 0.6347, 0.4062], ["Ga", 0.0171, 0.2585, 0.356], ["Ga", 0.2499, 0.0071, 0.3564], ["Ga", 0.0057, 0.7475, 0.3565], ["Ga", 0.2477, 0.5019, 0.3578], ["Ga", 0.5036, 0.2469, 0.3554], ["Ga", 0.7528, 0.0067, 0.3557], ["Ga", 0.5075, 0.7482, 0.356], ["Ga", 0.748, 0.5048, 0.3569], ["P", 0.125, 0.125, 0.3113], ["As", 0.375, 0.375, 0.3113], ["P", 0.125, 0.625, 0.3113], ["As", 0.375, 0.875, 0.3113], ["P", 0.625, 0.125, 0.3113], ["As", 0.875, 0.375, 0.3113], ["P", 0.625, 0.625, 0.3113], ["As", 0.875, 0.875, 0.3113], ["Ga", 0.0044, 0.0, 0.2669], ["Ga", 0.2456, 0.25, 0.2669], ["Ga", 0.0044, 0.5, 0.2669], ["Ga", 0.2456, 0.75, 0.2669], ["Ga", 0.5044, 0.0, 0.2669], ["Ga", 0.7456, 0.25, 0.2669], ["Ga", 0.5044, 0.5, 0.2669], ["Ga", 0.7456, 0.75, 0.2669], ["P", 0.125, 0.375, 0.2224], ["As", 0.375, 0.125, 0.2224], ["P", 0.125, 0.875, 0.2224], ["As", 0.375, 0.625, 0.2224], ["P", 0.625, 0.375, 0.2224], ["As", 0.875, 0.125, 0.2224], ["P", 0.625, 0.875, 0.2224], ["As", 0.875, 0.625, 0.2224], ["Ga", 0.0044, 0.25, 0.1779], ["Ga", 0.2456, 0.0, 0.1779], ["Ga", 0.0044, 0.75, 0.1779], ["Ga", 0.2456, 0.5, 0.1779], ["Ga", 0.5044, 0.25, 0.1779], ["Ga", 0.7456, 0.0, 0.1779], ["Ga", 0.5044, 0.75, 0.1779], ["Ga", 0.7456, 0.5, 0.1779], ["P", 0.125, 0.125, 0.1334], ["As", 0.375, 0.375, 0.1334], ["P", 0.125, 0.625, 0.1334], ["As", 0.375, 0.875, 0.1334], ["P", 0.625, 0.125, 0.1334], ["As", 0.875, 0.375, 0.1334], ["P", 0.625, 0.625, 0.1334], ["As", 0.875, 0.875, 0.1334], ["Ga", 0.0115, 0.9991, 0.088], ["Ga", 0.2454, 0.2484, 0.0883], ["Ga", 0.9968, 0.5079, 0.0889], ["Ga", 0.2467, 0.7525, 0.0859], ["Ga", 0.5018, 0.004, 0.0902], ["Ga", 0.7437, 0.2504, 0.0889], ["Ga", 0.5033, 0.5057, 0.0882], ["Ga", 0.7499, 0.743, 0.0879], ["P", 0.1252, 0.3872, 0.0486], ["As", 0.3725, 0.1174, 0.0425], ["P", 0.1332, 0.8831, 0.0395], ["As", 0.3878, 0.6368, 0.039], ["P", 0.6218, 0.377, 0.0446], ["As", 0.8866, 0.1351, 0.0452], ["P", 0.6288, 0.8814, 0.0489], ["As", 0.8733, 0.6222, 0.0376], ["Ga", 0.0047, 0.2777, 0.002], ["Ga", 0.281, 0.9815, 0.9886], ["Ga", 0.9973, 0.7716, 0.9964], ["Ga", 0.2547, 0.4954, 0.0037], ["Ga", 0.4804, 0.2674, 0.0035], ["Ga", 0.7734, 0.987, 0.0092], ["Ga", 0.5112, 0.7896, 0.9964], ["Ga", 0.752, 0.472, 0.9942], ["O", 0.7949, 0.1405, 0.739], ["Al", 0.4279, 0.6866, 0.7352], ["Al", 0.5338, 0.1415, 0.5328], ["O", 0.0354, 0.8162, 0.5584], ["Sc", 0.4026, 0.8926, 0.8967], ["O", 0.9275, 0.9407, 0.6237], ["O", 0.2843, 0.7478, 0.7163], ["Al", 0.9242, 0.1963, 0.8732], ["O", 0.6688, 0.7217, 0.6581], ["Al", 0.0756, 0.9592, 0.6494], ["O", 0.4007, 0.8782, 0.9663], ["O", 0.2557, 0.2874, 0.8947], ["O", 0.1621, 0.0091, 0.6013], ["Al", 0.5735, 0.3605, 0.9166], ["Al", 0.8282, 0.3592, 0.9238], ["O", 0.0494, 0.6798, 0.7553], ["Al", 0.7402, 0.6833, 0.539], ["O", 0.1214, 0.3555, 0.8236], ["O", 0.5546, 0.4451, 0.6211], ["Al", 0.7552, 0.899, 0.5997], ["O", 0.246, 0.2495, 0.6767], ["O", 0.5826, 0.2892, 0.867], ["Al", 0.6376, 0.4945, 0.7317], ["Al", 0.9641, 0.7454, 0.6073], ["N", 0.8045, 0.7323, 0.8127], ["Al", 0.646, 0.1191, 0.9225], ["O", 0.9402, 0.1822, 0.5532], ["Sc", 0.6315, 0.9004, 0.7059], ["Al", 0.7627, 0.4286, 0.516], ["O", 0.4478, 0.4553, 0.9184], ["Al", 0.7786, 0.5801, 0.7922], ["O", 0.5591, 0.8134, 0.8479], ["O", 0.6522, 0.4825, 0.7879], ["Sc", 0.999, 0.998, 0.5591], ["N", 0.6982, 0.461, 0.9346], ["O", 0.69, 0.9839, 0.6444], ["O", 0.6403, 0.1241, 0.5756], ["Sc", 0.0923, 0.9661, 0.835], ["O", 0.2162, 0.6441, 0.5667], ["O", 0.4209, 0.0378, 0.6322], ["O", 0.1015, 0.8934, 0.701], ["Al", 0.4779, 0.8323, 0.7992], ["Sc", 0.4973, 0.8796, 0.5286], ["Al", 0.2358, 0.8982, 0.7296], ["O", 0.0537, 0.1052, 0.881], ["O", 0.5871, 0.2515, 0.7877], ["N", 0.5354, 0.8062, 0.7463], ["O", 0.3043, 0.4735, 0.6348], ["O", 0.9419, 0.3534, 0.8839], ["O", 0.1141, 0.9949, 0.5002], ["O", 0.9429, 0.9572, 0.7929], ["O", 0.0804, 0.7532, 0.9482], ["Al", 0.7471, 0.8493, 0.9404], ["Al", 0.0515, 0.2416, 0.7901], ["Al", 0.1007, 0.5418, 0.5558], ["N", 0.4906, 0.5483, 0.7116], ["O", 0.8013, 0.8262, 0.8884], ["Sc", 0.1776, 0.7223, 0.8034], ["O", 0.1273, 0.7894, 0.6303], ["Al", 0.559, 0.391, 0.8224], ["O", 0.4016, 0.4865, 0.5506], ["Sc", 0.8463, 0.0646, 0.6783], ["Al", 0.3369, 0.5711, 0.59], ["O", 0.064, 0.5003, 0.5036], ["Al", 0.7922, 0.1986, 0.5772], ["O", 0.3947, 0.6937, 0.9006], ["O", 0.1572, 0.3962, 0.5676], ["O", 0.3535, 0.1845, 0.8176], ["Al", 0.3066, 0.3982, 0.9315], ["N", 0.795, 0.5833, 0.7319], ["N", 0.8724, 0.3559, 0.4793], ["O", 0.6136, 0.4628, 0.5005], ["O", 0.086, 0.2205, 0.9584], ["N", 0.6761, 0.7917, 0.5002], ["Al", 0.4511, 0.5158, 0.6571], ["O", 0.2153, 0.5216, 0.9457], ["Sc", 0.9726, 0.5016, 0.7419], ["Al", 0.7422, 0.9476, 0.5038], ["O", 0.5954, 0.8475, 0.5836], ["Al", 0.2755, 0.9715, 0.5089], ["O", 0.7099, 0.0071, 0.8186], ["O", 0.5408, 0.0446, 0.89], ["O", 0.865, 0.913, 0.4677], ["O", 0.373, 0.6993, 0.7944], ["O", 0.3443, 0.3523, 0.9845], ["O", 0.9154, 0.4919, 0.8042], ["O", 0.8111, 0.9826, 0.5533], ["Al", 0.9788, 0.4803, 0.6416], ["Sc", 0.9028, 0.808, 0.7598], ["O", 0.928, 0.7154, 0.6632], ["O", 0.6243, 0.7516, 0.9517], ["O", 0.0256, 0.1024, 0.6757], ["N", 0.6023, 0.0359, 0.4931], ["Sc", 0.6895, 0.3468, 0.6464], ["O", 0.3935, 0.4162, 0.8234], ["Sc", 0.5327, 0.1197, 0.8311], ["Al", 0.7948, 0.6361, 0.6756], ["Al", 0.8321, 0.0699, 0.7886], ["O", 0.8584, 0.8596, 0.9807], ["Sc", 0.4038, 0.1458, 0.6864], ["O", 0.8139, 0.7537, 0.5842], ["O", 0.437, 0.6553, 0.6225], ["O", 0.0609, 0.5308, 0.6872], ["Al", 0.2792, 0.3122, 0.8372], ["O", 0.9117, 0.1907, 0.8162], ["O", 0.9998, 0.5791, 0.5967], ["Sc", 0.5608, 0.6094, 0.913], ["O", 0.8813, 0.3667, 0.9769], ["O", 0.2914, 0.2328, 0.5932], ["Sc", 0.0408, 0.3082, 0.5207], ["O", 0.2647, 0.0455, 0.935], ["O", 0.3112, 0.0376, 0.7298], ["O", 0.5668, 0.2333, 0.9522], ["O", 0.3771, 0.3676, 0.4691], ["N", 0.3835, 0.0699, 0.5376], ["Al", 0.5563, 0.4448, 0.5605], ["O", 0.8216, 0.4877, 0.6506], ["O", 0.7007, 0.9998, 0.954], ["O", 0.2449, 0.8618, 0.8714], ["O", 0.1854, 0.2474, 0.4939], ["O", 0.6699, 0.3488, 0.7107], ["O", 0.057, 0.3394, 0.6421], ["Al", 0.1675, 0.1586, 0.9183], ["O", 0.3061, 0.8562, 0.5492], ["Al", 0.6479, 0.2084, 0.7382], ["O", 0.9736, 0.5942, 0.8813], ["O", 0.4236, 0.9775, 0.8102], ["O", 0.2083, 0.8989, 0.7856], ["O", 0.2028, 0.5894, 0.8471], ["O", 0.0351, 0.3067, 0.7382], ["Al", 0.0108, 0.4669, 0.8502], ["O", 0.7905, 0.1983, 0.9074], ["Al", 0.216, 0.3385, 0.6253], ["O", 0.0445, 0.7913, 0.8425], ["Al", 0.586, 0.7031, 0.6104], ["Al", 0.91, 0.7244, 0.8601], ["O", 0.807, 0.9068, 0.7183], ["O", 0.5078, 0.2931, 0.5416], ["O", 0.7411, 0.3509, 0.5646], ["Al", 0.0884, 0.2442, 0.6885], ["O", 0.6278, 0.6027, 0.5677], ["O", 0.5466, 0.2226, 0.6532], ["Sc", 0.3287, 0.3183, 0.5348], ["Sc", 0.3905, 0.5873, 0.8451], ["Al", 0.2971, 0.0593, 0.7875], ["O", 0.8011, 0.2015, 0.6343], ["Sc", 0.1799, 0.6913, 0.9042], ["Al", 0.3115, 0.0769, 0.5918], ["N", 0.378, 0.894, 0.4691], ["O", 0.5686, 0.5428, 0.8562], ["Sc", 0.1095, 0.7044, 0.6894], ["O", 0.8318, 0.5731, 0.5145], ["Al", 0.5776, 0.0893, 0.6262], ["Al", 0.1849, 0.7993, 0.5773], ["O", 0.1447, 0.1158, 0.7951], ["O", 0.5622, 0.0821, 0.7186], ["Al", 0.7105, 0.8528, 0.8389]]}, "structure_after_r2scan": {"lattice_angstrom": [[11.115, 0.0, 0.0], [0.0, 11.115, 0.0], [0.0, 0.0, 31.239]], "sites_fractional": [["Ga", 0.0021, 0.9695, 0.4523], ["Ga", 0.2401, 0.2861, 0.4409], ["Ga", 0.9176, 0.5159, 0.4697], ["Ga", 0.2952, 0.7805, 0.4337], ["Ga", 0.4915, 0.9942, 0.4454], ["Ga", 0.79, 0.2715, 0.435], ["Ga", 0.4993, 0.4445, 0.4548], ["Ga", 0.7359, 0.7806, 0.4464], ["P", 0.1072, 0.3964, 0.4003], ["As", 0.3662, 0.1326, 0.4036], ["P", 0.1249, 0.8666, 0.4009], ["As", 0.3929, 0.6083, 0.4053], ["P", 0.6266, 0.3639, 0.4002], ["As", 0.8976, 0.1157, 0.4012], ["P", 0.6173, 0.8855, 0.3969], ["As", 0.8617, 0.6342, 0.408], ["Ga", 0.0146, 0.2567, 0.3558], ["Ga", 0.2454, 0.0037, 0.3569], ["Ga", 0.0016, 0.7442, 0.3571], ["Ga", 0.2448, 0.4996, 0.3576], ["Ga", 0.4997, 0.2439, 0.3556], ["Ga", 0.749, 0.0043, 0.3561], ["Ga", 0.505, 0.7463, 0.3562], ["Ga", 0.7439, 0.5023, 0.3577], ["P", 0.125, 0.125, 0.3113], ["As", 0.375, 0.375, 0.3113], ["P", 0.125, 0.625, 0.3113], ["As", 0.375, 0.875, 0.3113], ["P", 0.625, 0.125, 0.3113], ["As", 0.875, 0.375, 0.3113], ["P", 0.625, 0.625, 0.3113], ["As", 0.875, 0.875, 0.3113], ["Ga", 0.0044, 0.0, 0.2669], ["Ga", 0.2456, 0.25, 0.2669], ["Ga", 0.0044, 0.5, 0.2669], ["Ga", 0.2456, 0.75, 0.2669], ["Ga", 0.5044, 0.0, 0.2669], ["Ga", 0.7456, 0.25, 0.2669], ["Ga", 0.5044, 0.5, 0.2669], ["Ga", 0.7456, 0.75, 0.2669], ["P", 0.125, 0.375, 0.2224], ["As", 0.375, 0.125, 0.2224], ["P", 0.125, 0.875, 0.2224], ["As", 0.375, 0.625, 0.2224], ["P", 0.625, 0.375, 0.2224], ["As", 0.875, 0.125, 0.2224], ["P", 0.625, 0.875, 0.2224], ["As", 0.875, 0.625, 0.2224], ["Ga", 0.0044, 0.25, 0.1779], ["Ga", 0.2456, 0.0, 0.1779], ["Ga", 0.0044, 0.75, 0.1779], ["Ga", 0.2456, 0.5, 0.1779], ["Ga", 0.5044, 0.25, 0.1779], ["Ga", 0.7456, 0.0, 0.1779], ["Ga", 0.5044, 0.75, 0.1779], ["Ga", 0.7456, 0.5, 0.1779], ["P", 0.125, 0.125, 0.1334], ["As", 0.375, 0.375, 0.1334], ["P", 0.125, 0.625, 0.1334], ["As", 0.375, 0.875, 0.1334], ["P", 0.625, 0.125, 0.1334], ["As", 0.875, 0.375, 0.1334], ["P", 0.625, 0.625, 0.1334], ["As", 0.875, 0.875, 0.1334], ["Ga", 0.0106, 0.0005, 0.0884], ["Ga", 0.2455, 0.2463, 0.0873], ["Ga", 0.9965, 0.5074, 0.0888], ["Ga", 0.247, 0.7508, 0.0859], ["Ga", 0.5001, 0.0039, 0.0895], ["Ga", 0.7427, 0.2509, 0.0893], ["Ga", 0.502, 0.5058, 0.0877], ["Ga", 0.7473, 0.7437, 0.088], ["P", 0.12, 0.3823, 0.048], ["As", 0.3682, 0.1124, 0.04], ["P", 0.132, 0.8821, 0.0408], ["As", 0.3839, 0.6326, 0.0376], ["P", 0.6193, 0.3745, 0.0443], ["As", 0.8837, 0.1365, 0.0459], ["P", 0.6249, 0.8786, 0.0488], ["As", 0.8668, 0.6188, 0.0382], ["Ga", 0.9998, 0.273, 0.0003], ["Ga", 0.2748, 0.9693, 0.9859], ["Ga", 0.9886, 0.7728, 0.0012], ["Ga", 0.2506, 0.488, 0.0031], ["Ga", 0.478, 0.2657, 0.0029], ["Ga", 0.7673, 0.9907, 0.0105], ["Ga", 0.513, 0.778, 0.9948], ["Ga", 0.748, 0.4666, 0.9931], ["O", 0.771, 0.1281, 0.7379], ["Al", 0.4074, 0.6657, 0.7393], ["Al", 0.5138, 0.1353, 0.5347], ["O", 0.015, 0.8069, 0.5599], ["Sc", 0.4025, 0.8541, 0.8986], ["O", 0.9087, 0.9263, 0.6254], ["O", 0.2639, 0.7294, 0.7204], ["Al", 0.911, 0.1908, 0.871], ["O", 0.646, 0.7086, 0.6591], ["Al", 0.0574, 0.9451, 0.6517], ["O", 0.4042, 0.8742, 0.9666], ["O", 0.2367, 0.266, 0.8943], ["O", 0.144, 0.9959, 0.6029], ["Al", 0.5574, 0.3645, 0.9133], ["Al", 0.8191, 0.3536, 0.9219], ["O", 0.0251, 0.6668, 0.7557], ["Al", 0.7197, 0.6766, 0.5404], ["O", 0.1054, 0.3309, 0.8212], ["O", 0.5359, 0.4347, 0.6215], ["Al", 0.7307, 0.8894, 0.6006], ["O", 0.2225, 0.2328, 0.6765], ["O", 0.5674, 0.2766, 0.8665], ["Al", 0.62, 0.4811, 0.7324], ["Al", 0.9425, 0.7399, 0.6098], ["N", 0.7854, 0.7177, 0.8146], ["Al", 0.6345, 0.1192, 0.9216], ["O", 0.9246, 0.1715, 0.5536], ["Sc", 0.6018, 0.8852, 0.7063], ["Al", 0.7454, 0.4177, 0.5181], ["O", 0.4199, 0.4431, 0.9134], ["Al", 0.76, 0.5639, 0.7944], ["O", 0.5459, 0.7962, 0.8497], ["O", 0.6365, 0.4634, 0.7882], ["Sc", 0.9822, 0.9886, 0.5608], ["N", 0.69, 0.4564, 0.9335], ["O", 0.6664, 0.9721, 0.645], ["O", 0.6164, 0.1169, 0.5781], ["Sc", 0.0461, 0.9639, 0.8265], ["O", 0.1945, 0.6359, 0.5701], ["O", 0.3992, 0.0284, 0.634], ["O", 0.0835, 0.8801, 0.7036], ["Al", 0.4572, 0.8124, 0.8021], ["Sc", 0.4784, 0.8733, 0.5294], ["Al", 0.2157, 0.8791, 0.7333], ["O", 0.0339, 0.0915, 0.8796], ["O", 0.5611, 0.235, 0.7869], ["N", 0.5119, 0.7905, 0.7487], ["O", 0.2852, 0.4587, 0.6361], ["O", 0.9349, 0.3464, 0.8826], ["O", 0.0984, 0.9877, 0.502], ["O", 0.9095, 0.9358, 0.7887], ["O", 0.0737, 0.7388, 0.9546], ["Al", 0.7496, 0.8581, 0.9421], ["Al", 0.033, 0.227, 0.7872], ["Al", 0.0788, 0.5359, 0.5578], ["N", 0.4715, 0.5314, 0.7133], ["O", 0.7852, 0.8211, 0.8887], ["Sc", 0.1743, 0.7067, 0.8141], ["O", 0.1062, 0.7805, 0.6323], ["Al", 0.5375, 0.3766, 0.8218], ["O", 0.3803, 0.4827, 0.5516], ["Sc", 0.8237, 0.048, 0.6784], ["Al", 0.3143, 0.5609, 0.5925], ["O", 0.0449, 0.4961, 0.5055], ["Al", 0.7745, 0.1807, 0.5777], ["O", 0.4478, 0.6833, 0.9139], ["O", 0.1365, 0.3898, 0.5689], ["O", 0.3318, 0.1692, 0.8179], ["Al", 0.2892, 0.3749, 0.9313], ["N", 0.7755, 0.5784, 0.7338], ["N", 0.8576, 0.3511, 0.4807], ["O", 0.5963, 0.4518, 0.5026], ["O", 0.0861, 0.1995, 0.9609], ["N", 0.662, 0.7885, 0.5015], ["Al", 0.432, 0.5018, 0.6586], ["O", 0.1953, 0.4995, 0.9453], ["Sc", 0.9546, 0.4922, 0.7428], ["Al", 0.7261, 0.9454, 0.5056], ["O", 0.5732, 0.836, 0.5847], ["Al", 0.2588, 0.9619, 0.5096], ["O", 0.6857, 0.9941, 0.8175], ["O", 0.5344, 0.0319, 0.8913], ["O", 0.8508, 0.9138, 0.4699], ["O", 0.3614, 0.6728, 0.7991], ["O", 0.338, 0.3462, 0.9848], ["O", 0.8994, 0.481, 0.8056], ["O", 0.7898, 0.981, 0.5564], ["Al", 0.9574, 0.4688, 0.6423], ["Sc", 0.8703, 0.779, 0.7548], ["O", 0.9061, 0.7063, 0.6659], ["O", 0.6447, 0.7471, 0.9571], ["O", 0.0039, 0.0871, 0.6768], ["N", 0.5876, 0.0343, 0.4948], ["Sc", 0.6701, 0.333, 0.646], ["O", 0.3749, 0.4084, 0.8265], ["Sc", 0.5117, 0.1056, 0.8326], ["Al", 0.7731, 0.6248, 0.6763], ["Al", 0.8048, 0.055, 0.7863], ["O", 0.8622, 0.8719, 0.9818], ["Sc", 0.3799, 0.1314, 0.6888], ["O", 0.7929, 0.7464, 0.5857], ["O", 0.4156, 0.6431, 0.6249], ["O", 0.0405, 0.5188, 0.6874], ["Al", 0.2607, 0.3008, 0.8366], ["O", 0.8959, 0.1683, 0.8146], ["O", 0.977, 0.5712, 0.5986], ["Sc", 0.6085, 0.6196, 0.9086], ["O", 0.8771, 0.3634, 0.9748], ["O", 0.2673, 0.2219, 0.5922], ["Sc", 0.0219, 0.3012, 0.5216], ["O", 0.2432, 0.0135, 0.9303], ["O", 0.2962, 0.0158, 0.7328], ["O", 0.557, 0.2368, 0.9504], ["O", 0.3623, 0.3659, 0.4698], ["N", 0.368, 0.0558, 0.5396], ["Al", 0.5339, 0.4387, 0.561], ["O", 0.8008, 0.4766, 0.6523], ["O", 0.6958, 0.0056, 0.9554], ["O", 0.2647, 0.7431, 0.8725], ["O", 0.1682, 0.2452, 0.4937], ["O", 0.6539, 0.3371, 0.7109], ["O", 0.0349, 0.3273, 0.6421], ["Al", 0.1503, 0.1363, 0.9167], ["O", 0.2848, 0.8438, 0.5487], ["Al", 0.6239, 0.1958, 0.737], ["O", 0.9456, 0.588, 0.885], ["O", 0.3971, 0.9548, 0.8169], ["O", 0.1865, 0.8825, 0.7902], ["O", 0.1478, 0.5477, 0.8484], ["O", 0.0116, 0.2954, 0.7368], ["Al", 0.0066, 0.4622, 0.8488], ["O", 0.7798, 0.1955, 0.9058], ["Al", 0.1941, 0.3261, 0.6255], ["O", 0.0327, 0.7904, 0.8498], ["Al", 0.5629, 0.6918, 0.6117], ["Al", 0.8937, 0.7197, 0.8602], ["O", 0.7769, 0.8922, 0.7177], ["O", 0.4848, 0.2865, 0.5435], ["O", 0.7275, 0.3355, 0.5657], ["Al", 0.0647, 0.2304, 0.6878], ["O", 0.6063, 0.5951, 0.5684], ["O", 0.5244, 0.2129, 0.6564], ["Sc", 0.3077, 0.3161, 0.5353], ["Sc", 0.3845, 0.5762, 0.8604], ["Al", 0.2775, 0.0409, 0.7899], ["O", 0.781, 0.1856, 0.6349], ["Sc", 0.1239, 0.6466, 0.9076], ["Al", 0.2919, 0.0668, 0.593], ["N", 0.365, 0.8901, 0.4696], ["O", 0.5615, 0.5245, 0.8579], ["Sc", 0.0917, 0.6905, 0.6918], ["O", 0.8103, 0.5648, 0.5165], ["Al", 0.5555, 0.0808, 0.6286], ["Al", 0.1647, 0.7919, 0.579], ["O", 0.1226, 0.0982, 0.7898], ["O", 0.5399, 0.0663, 0.7188], ["Al", 0.6939, 0.843, 0.8385]]}, "definitions": "The barrier for holes is the channel's valence edge less the insulator's, and that for electrons is the insulator's conduction edge less the channel's. By our own rule, the glass's valence edge passes over one filled level for every 20 anions, which in oxides usually puts it 0.2 to 0.7 eV under the highest, and with nitrogen can put it further. Its conduction edge passes over up to as many empty levels that are spread over fewer than ten atoms.", "run_times": ["r²SCAN and HSE06 on the channel's crystal in our DFT code (8 atoms): 49 s on 16 vCPUs (AMD EPYC).", "melt, quench and vibrations of the glass with PET-MAD, 6 runs (119 atoms): 2,479 to 2,746 s each on 4 vCPUs (AMD EPYC).", "r²SCAN relaxation of the glass in our DFT code, 6 runs (119 atoms): 122 to 340 s each on 16 vCPUs (AMD EPYC, Intel Xeon).", "levels of the glass in our DFT code, once with HSE06 and twice with dielectric-dependent PBE0, 6 runs (119 atoms): 233 to 469 s each on 16 vCPUs (AMD EPYC, Intel Xeon).", "melt and quench of the insulator on the channel with PET-MAD, 10 runs (245 atoms): 1,205 to 2,861 s each on 16 vCPUs (AMD EPYC).", "r²SCAN relaxation of the stack in our DFT code, 10 runs (245 atoms): 169 to 344 s each on 16 vCPUs (AMD EPYC, Intel Xeon)."]}